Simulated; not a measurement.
{"formula": "MoTe2", "space_group": "P2_1/m", "property": "dilute substitutional solute", "of": {"solute": "Ag"}, "method": {"name": "r²SCAN+rVV10 supercell, relaxed in a fixed cell and corrected for its strain", "program": "dft", "known_error": "In pure non-magnetic metals, plain r²SCAN missed 22 measured heats of solution by 0.13 eV on average and up to 0.5, 32 changes of volume by 0.6 Å³ and up to 3.8, with transition metals' the worst, and 18 bindings with a vacancy by 0.07 eV and up to 0.2, and all three heats at saturation were 0.3 to 0.7 eV too high; no compound was checked."}, "notes": ["One atom of Ag took the place of one of Te or Mo in a supercell of 48 atoms that repeats every 9.4 Å, and the atoms were relaxed in the fixed cell. Each of six unlike sites was calculated.", "An element's sites are numbered in the order in which the structure lists them.", "The values leave out spin–orbit coupling."], "structure": {"cell": {"a": 6.321, "b": 3.493, "c": 14.178, "beta": 92.65}, "sites": [["Mo", "2e", 0.1791, 0.25, 0.4929], ["Mo", "2e", 0.6807, 0.25, 0.0074], ["Te", "2e", 0.0838, 0.25, 0.1022], ["Te", "2e", 0.4078, 0.25, 0.8549], ["Te", "2e", 0.5614, 0.25, 0.3976], ["Te", "2e", 0.9356, 0.25, 0.645]], "relaxed_in": "r²SCAN+rVV10", "starting_structure": "a calculated one from the Materials Project"}, "values": {"replaces": "Te", "site": ["Te", "2e", 0.5614, 0.25, 0.3976], "heat_of_solution_from_its_element_eV": 1.33, "chemical_potential_of_the_replaced_atom_for_that_heat_from_its_element_eV": -0.29, "heat_of_solution_at_saturation_eV": 1.33, "change_of_volume_Å3_per_solute_atom": -5.0}, "ground_state": {"method": "r²SCAN+rVV10", "program": "dft", "energy_above_hull_meV_per_atom": 15, "magnetic_order": "none"}, "notes_on_the_results": {"notes": ["Its heat of solution on Te3 is 1.33 eV, counted from fcc Ag (space group Fm-3m). That is for the growth of the host that favours the solute most, with a chemical potential, counted from the element at 0 K, of −0.29 eV for Te, in equilibrium with solid Mo₃Te₄ from the Materials Project. The heat would be 1.36 eV on Te1, 1.49 eV on Mo1, 1.54 eV on Mo2, 2.14 eV on Te2 and 2.16 eV on Te4, in the growth that favours each. So those differences needn't be site preferences. The Ag prefers the site of Te3 to that of Mo1 by 0.75 eV where the host is grown poorest in Te, and the site of Mo1 to that of Te3 by 0.13 eV where it is poorest in Mo. None of the compounds of Ag that were calculated would form first in that growth, so the heat at saturation is the same. The higher the heat at saturation, the less dissolves.", "With the Ag on Te3, relaxing moves the nearest atoms: 3 Mo by between 0.09 Å inwards and 0.11 Å outwards. The Ag ends 0.15 Å off the site, and as nearest neighbours has 3 Mo at 2.88 Å. By the cell's stress and the host's bulk modulus, each atom of Ag would shrink the crystal by 5.0 Å³, or 19% of a mean atom's volume. The Ag has next to no moment.", "On Te1 the Ag would change the volume by −4.8 Å³, and has 3 Mo at 2.87 Å. On Mo1 it would change the volume by +6.2 Å³, and has 6 Te at 2.79 to 3.06 Å and 2 Mo at 3.08 Å. On Mo2 it would change the volume by +6.4 Å³, and has 6 Te at 2.79 to 3.07 Å and 2 Mo at 3.08 Å. On Te2 it would change the volume by −7.3 Å³, and has 3 Mo at 2.87 to 2.91 Å and 2 Te at 3.43 Å.", "No site between the atoms was calculated. Each cell was relaxed again after the Ag had been pushed 0.3 Å off its place, so that no symmetry could hold it. That gained no more than 0.02 eV. A lower form may still have been missed. Zero-point motion and the entropy of vibrations are left out.", "The remaining notes are on the crystal's structure and ground state.", "The crystal lies 15 meV per atom above another structure of this formula, a measured one (COD 9009147) in space group P6_3/mmc."]}, "run_times": {"this_property": ["Choice of a supercell: 3 s on 16 vCPUs (Intel Xeon).", "r²SCAN+rVV10 single point (12 atoms, 480 k-points): 21 s on 16 vCPUs (AMD EPYC).", "r²SCAN+rVV10 single point, 17 runs: from 19 s (12 atoms, 480 k-points) to 1.9 min (48 atoms, 120 k-points) on 16 vCPUs (AMD EPYC), summing to 22 min.", "r²SCAN+rVV10 relaxation in a fixed cell, 18 runs (48 atoms, 16 k-points): from 51 s (6 steps) to 1.9 min (8 steps) on 16 vCPUs (AMD EPYC), summing to 23 min.", "Together these used 12 vCPU-hours.", "Its runs, timed or not, include those on the perfect crystal, but not any shared ones behind its elements' energies and its competing phases."]}}